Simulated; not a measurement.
{"formula": "Tl2NpO2Cl4", "space_group": "C2/m", "property": "Mössbauer parameters", "of": {"nucleus": "237Np"}, "method": {"name": "r²SCAN", "program": "dft", "known_error": "In our tests its isomer shifts missed 6 measured ones by 6 mm/s on average, of a range of 92."}, "notes": ["The parameters are for atoms at rest. They are calculated with harder PAW data than usual. Velocities are for the γ ray of 59.54 keV. They are calculated without the U, on the structure and in the magnetic order that r²SCAN+U gave. The coupling is eQVzz, for the ground level's tabulated quadrupole moment Q of +3886 mb (Stone, IAEA, INDC(NDS)-0833, 2021).", "The isomer shift is against NpAl₂, from the density at the nucleus by a straight line that is fitted to the measured shifts of 6 sites. So few sites, of which only one is in a metal, make the known error itself unsure. The one of Np(VI) was missed by 16 mm/s when it was left out of the fit. We haven't compared this nucleus's calculated couplings with measured ones.", "Spin–orbit coupling is left out, which can move the gradients at and beside Tl and Np. In our tests it moved some heavy elements' by next to nothing, and Bi's in Bi₂Se₃ by over half.", "The gradients are those of the magnetic state, whose order, uneven filling of the orbitals or slight distortion can give a site a gradient or an asymmetry that the structure's symmetry forbids.", "The remaining notes are on the crystal's structure and ground state.", "The ground state's moments on neptunium are the spins alone, without the orbital moments that spin–orbit coupling brings. The real moments on neptunium, and their order, may be quite different, or they may vanish.", "With spin–orbit coupling a gap in r²SCAN+U is usually too narrow, so it needn't be nearer the real one than the gap without.", "r²SCAN+U can choose the wrong magnetic order, or give one to a crystal that really has none."], "caution": "The crystal's structure or ground state is in some doubt; see the notes after the results.", "values": {"sites": {"Np": {"isomer_shift_mm_per_s": -44, "quadrupole_coupling_mm_per_s": null}}}, "structure": {"cell": {"a": 11.34, "b": 7.492, "c": 5.495, "beta": 96.96}, "sites": [["Tl", "4i", 0.3384, 0, 0.7049], ["Np", "2a", 0, 0, 0], ["O", "4i", 0.1164, 0, 0.2401], ["Cl", "8j", 0.1113, 0.2582, 0.7819]], "relaxed_in": "r²SCAN+U (U = 1 eV on Np)", "starting_structure": "a calculated one from the Alexandria database"}, "ground_state": {"method": "r²SCAN+U", "program": "dft", "energy_above_hull_meV_per_atom": 40, "magnetic_order": "ferromagnetic", "kind_of_order_is_decided_in_this_method": false}, "notes_on_the_results": {"notes": ["At Np the calculation gives a quadrupole coupling eQVzz of +178.27 mm/s, from Vzz = +91.1 towards a neighbouring O and η = 0.10, with Vzz in 10²¹ V/m².", "No quadrupole coupling is given as a value, since the f shell may be partly filled, and this calculation can't be relied on for which of its orbitals are filled.", "No hyperfine field is given, since at Np it usually comes mostly from the 5f electrons' orbital moment, which needs spin–orbit coupling.", "The remaining notes are on the crystal's structure and ground state.", "The magnetic order is undecided, since the lowest states are too close to rank with confidence.", "The gap depends on the order: in r²SCAN+U and on the same k-points, another state, with opposed spins and no net moment, has a gap that is 0.11 eV wider.", "The electrons with a U may settle in several states, and this is the lowest that a search found in this cell."]}, "run_times": {"this_property": ["r²SCAN single point (9 atoms, 48 k-points, spin-polarised): 42 s on 4 vCPUs (Intel Xeon).", "r²SCAN single point (9 atoms, 192 k-points, spin-polarised): 27 s on 16 vCPUs (Intel Xeon).", "r²SCAN single point with electric field gradients (9 atoms, 192 k-points, spin-polarised, 800 eV cutoff): 75 s on 16 vCPUs (AMD EPYC).", "Together these used 30 vCPU-minutes."]}}